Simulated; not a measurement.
{"material": "Cd(0001) on YSi(111) (CrB structure)", "family": "metal films on silicides and a germanide", "design": {"metal": "Cd(0001)", "substrate": "YSi(111)"}, "interface": "Cd(0001) on YSi(111) (CrB structure)", "metal_structure": "hcp", "model": "A clean film on a clean face, at 0 K. It is strained to a common cell with at least six of its atoms to a layer, and never to a smaller one or a multiple of that, even where the two lattices match, so it usually meets the face at many different sites. The work of adhesion is the work to part them, or twice the metal's surface energy if that is less. The contact angle follows from it by the Young–Dupré equation.", "method": "r²SCAN+rVV10 with PAW at 450 eV, in the DFT code. The learned potential PET-MAD searched for the face's reconstruction and the film's placing, and DFT relaxed the lowest that it found, with the ceramic's lower half held and the film's outer layers rigid. There is no dipole correction. Each material's crystal and surface energy, and an insulator's band edges, were calculated once beforehand, and aren't among this design's timed runs.", "check_against_measurements": {"summary": "No measurement of wetting was found for these crystals, so the values are unchecked. On insulating oxides and halides, the same method's changes were 0.73 J/m² off, against 0.84 for predicting none.", "properties": {}}, "work_of_adhesion_J_per_m2": 0.92, "work_to_part_J_per_m2": 1.29, "work_to_part_before_sides_relax_J_per_m2": 1.58, "work_to_part_by_PET_MAD_J_per_m2": 1.14, "given_back_as_sides_relax_J_per_m2": {"film": 0.22, "ceramic": 0.07}, "contact_angle_degrees": 0, "metal_surface_energy_J_per_m2": 0.46, "ceramic_surface_energy_mean_of_both_faces_J_per_m2": 1.32, "first_layer_above_highest_ceramic_atom_angstrom": 2.42, "first_layer_to_nearest_ceramic_atom": {"Cd–Si": {"least_angstrom": 2.75, "mean_angstrom": 3.21, "film_atoms": 8, "film_atoms_near_the_least": 5, "near_means_within_angstrom": 0.35}, "Cd–Y": {"least_angstrom": 3.12, "mean_angstrom": 3.32, "film_atoms": 8, "film_atoms_near_the_least": 7, "near_means_within_angstrom": 0.35}}, "in_the_top_angstrom_of_a_cell_of_the_bare_face": "2 Si and 2 Y", "area_angstrom2": 62.7, "film_principal_strains": [0.0639, -0.0353], "angle_as_laid_between_film_shortest_in_plane_bond_and_face_shortest_repeat_degrees": 0.0, "k_mesh": [5, 3, 1], "crystals": ["YSi is indexed in Cmcm, with a = 4.275 Å, b = 10.536 Å, c = 3.833 Å, as DFT relaxed it. It started from the Materials Project's entry mp-9972, which PET-MAD relaxed first."], "structure_relaxed_by_PET_MAD": {"cell_angstrom": [[1.607, 5.512, 0.0], [-9.763, 5.512, 0.0], [0.0, 0.0, 28.295]], "elements": ["Si", "Si", "Y", "Y", "Y", "Y", "Si", "Si", "Si", "Si", "Y", "Y", "Y", "Y", "Si", "Si", "Si", "Si", "Y", "Y", "Y", "Y", "Si", "Si", "Cd", "Cd", "Cd", "Cd", "Cd", "Cd", "Cd", "Cd", "Cd", "Cd", "Cd", "Cd", "Cd", "Cd", "Cd", "Cd", "Cd", "Cd", "Cd", "Cd", "Cd", "Cd", "Cd", "Cd", "Cd", "Cd", "Cd", "Cd", "Cd", "Cd", "Cd", "Cd"], "positions_angstrom": [[-3.903, 5.242, 5.5], [-7.981, 10.754, 5.5], [0.31, 2.652, 5.73], [-3.767, 8.164, 5.73], [-1.051, 5.959, 6.313], [-6.736, 5.959, 6.313], [-2.571, 3.41, 6.362], [-6.649, 8.922, 6.362], [-4.013, 2.487, 8.264], [-8.091, 7.999, 8.264], [-3.843, 5.427, 8.443], [-9.528, 5.427, 8.443], [-1.09, 3.297, 9.021], [-5.173, 8.795, 9.001], [-0.941, 6.254, 9.212], [-6.613, 6.238, 9.207], [-2.383, 5.341, 11.009], [-8.076, 5.313, 10.963], [-3.875, 2.771, 11.22], [-7.95, 8.272, 11.24], [0.485, 6.141, 11.792], [-5.255, 6.046, 11.86], [-0.975, 3.553, 11.895], [-5.073, 8.961, 11.843], [-5.365, 13.118, 14.403], [-6.418, 10.501, 13.785], [-9.269, 9.476, 14.232], [-8.505, 12.227, 14.914], [-11.929, 11.514, 13.806], [-10.702, 14.126, 14.252], [-13.671, 13.934, 14.266], [-13.023, 16.666, 15.001], [-5.756, 9.038, 16.703], [-5.024, 11.777, 17.388], [-7.988, 10.932, 17.47], [-7.26, 13.776, 17.173], [-10.318, 13.001, 17.279], [-9.523, 15.787, 16.565], [-12.516, 15.028, 17.348], [-13.243, 12.291, 17.366], [-5.35, 13.234, 20.01], [-6.154, 10.478, 20.01], [-9.198, 9.789, 20.01], [-8.394, 12.546, 20.01], [-11.438, 11.856, 20.01], [-10.634, 14.613, 20.01], [-13.677, 13.924, 20.01], [-12.874, 16.68, 20.01], [-5.676, 8.871, 22.795], [-4.872, 11.627, 22.795], [-7.915, 10.938, 22.795], [-7.112, 13.694, 22.795], [-10.155, 13.005, 22.795], [-9.352, 15.761, 22.795], [-12.395, 15.072, 22.795], [-13.199, 12.316, 22.795]]}, "structure_relaxed_by_DFT": {"cell_angstrom": [[1.607, 5.512, 0.0], [-9.763, 5.512, 0.0], [0.0, 0.0, 28.295]], "elements": ["Si", "Si", "Y", "Y", "Y", "Y", "Si", "Si", "Si", "Si", "Y", "Y", "Y", "Y", "Si", "Si", "Si", "Si", "Y", "Y", "Y", "Y", "Si", "Si", "Cd", "Cd", "Cd", "Cd", "Cd", "Cd", "Cd", "Cd", "Cd", "Cd", "Cd", "Cd", "Cd", "Cd", "Cd", "Cd", "Cd", "Cd", "Cd", "Cd", "Cd", "Cd", "Cd", "Cd", "Cd", "Cd", "Cd", "Cd", "Cd", "Cd", "Cd", "Cd"], "positions_angstrom": [[-3.903, 5.242, 5.5], [-7.981, 10.754, 5.5], [0.31, 2.652, 5.73], [-3.767, 8.164, 5.73], [-1.051, 5.959, 6.313], [-6.736, 5.959, 6.313], [-2.571, 3.41, 6.362], [-6.649, 8.922, 6.362], [-4.013, 2.487, 8.264], [-8.091, 7.999, 8.264], [-3.843, 5.427, 8.443], [-9.528, 5.427, 8.443], [-1.087, 3.296, 9.012], [-5.175, 8.792, 8.983], [-0.937, 6.24, 9.2], [-6.607, 6.227, 9.204], [-2.376, 5.319, 11.021], [-8.079, 5.265, 10.969], [-3.858, 2.725, 11.234], [-7.952, 8.222, 11.275], [0.5, 6.13, 11.776], [-5.248, 6.011, 11.868], [-0.984, 3.553, 11.908], [-5.078, 8.931, 11.824], [-5.388, 13.1, 14.457], [-6.406, 10.478, 13.774], [-9.236, 9.566, 14.244], [-8.474, 12.321, 14.837], [-11.851, 11.596, 13.832], [-10.687, 14.246, 14.249], [-13.684, 13.932, 14.262], [-12.964, 16.658, 14.936], [-5.756, 8.842, 16.897], [-5.059, 11.603, 17.295], [-8.014, 10.884, 17.31], [-7.238, 13.708, 17.155], [-10.283, 12.991, 17.245], [-9.505, 15.777, 16.667], [-12.516, 14.99, 17.238], [-13.242, 12.256, 17.306], [-5.355, 13.201, 19.826], [-6.159, 10.445, 19.826], [-9.202, 9.756, 19.826], [-8.399, 12.512, 19.826], [-11.442, 11.823, 19.826], [-10.638, 14.579, 19.826], [-13.682, 13.89, 19.826], [-12.878, 16.646, 19.826], [-5.68, 8.837, 22.612], [-4.876, 11.593, 22.612], [-7.92, 10.904, 22.612], [-7.116, 13.66, 22.612], [-10.16, 12.971, 22.612], [-9.356, 15.727, 22.612], [-12.4, 15.038, 22.612], [-13.203, 12.282, 22.612]]}, "work_of_adhesion_is_capped": "The calculated work to part is larger than the metal's own work of cohesion, so the work of adhesion is the latter. The work to part is the interface's, and a margin of under about 0.1 J/m² doesn't settle which would break first.", "run_times": ["search of a film's placings with PET-MAD (56 atoms): 63 s on 16 vCPUs (Intel Xeon).", "r²SCAN+rVV10 relaxation of a slab, 5 runs (24 to 56 atoms): 36 to 469 s each on 16 vCPUs (AMD EPYC, Intel Xeon)."]}